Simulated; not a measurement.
{"formula": "HfTaMnRu", "space_group": "P4mm", "property": "relaxed structure and formation energy", "method": {"name": "r²SCAN", "program": "our DFT code", "known_error": "On alloys and other crystals with few anions or none in our tests, it missed measured formation enthalpies by 0.05 eV per atom and volumes by 1.5% on average. Its competing phases and elements may have used any of our builds. Put on one zero, their energies agreed within 0.13 meV per atom in nine of ten, but about one magnetic run in fifty ended in another state."}, "notes": ["A learned potential took the relaxation's first steps, and DFT finished it. No distortion of lower symmetry was looked for, except any that an order of spins or orbitals brings, so the crystal may be unstable against one.", "The values with spin–orbit coupling rest on a further run, with no atom moved. All the others leave it out. In our tests on six compounds, our DFT code and VASP differed by 0.01 eV per atom on average in the coupling's effect on the formation energy.", "The hull is built from a list of measured and predicted phases of these elements, in the same method. Most of those were relaxed by a learned potential and then loosely by DFT, which in a few left the potential's cell as it was.", "In our tests the cohesive energies of 22 transition metals missed by 0.4 eV per atom on average, and a compound carries its elements' errors in proportion.", "The states at the Fermi level are averaged over about 0.1 eV.", "Our list of phases has no other structure of this formula, so none was compared."], "values": {"formation_energy_eV_per_atom": -0.407, "energy_above_hull_meV_per_atom": 91, "cohesive_energy_eV_per_atom": 6.37, "band_gap_eV": 0.0, "states_at_fermi_level_per_eV_per_atom": 0.19, "unenhanced_sommerfeld_coefficient_mJ_per_K2_per_mol_of_atoms": 0.44, "density_g_per_cm3": 13.79, "volume_Å3_per_atom": 15.52, "magnetic_order": "none", "formation_energy_with_spin_orbit_eV_per_atom": -0.418, "band_gap_with_spin_orbit_eV": 0.0, "states_at_fermi_level_with_spin_orbit_per_eV_per_atom": 0.17, "dimensions_of_bonding": 3, "is_polar": true, "nearest_neighbours_Å": {"Ta–Mn": 2.64, "Ta–Ru": 2.73, "Hf–Mn": 2.74}, "neighbours": {"Hf": "4 Mn at 2.74 Å, 4 Ru at 2.78 Å, 2 Ta at 3.05 and 3.27 Å and 4 Hf at 3.13 Å", "Ta": "4 Mn at 2.64 Å, 4 Ru at 2.73 Å, 2 Hf at 3.05 and 3.27 Å and 4 Ta at 3.13 Å", "Mn": "4 Ta at 2.64 Å, 4 Hf at 2.74 Å, 1 Ru at 3.03 Å and 4 Mn at 3.13 Å", "Ru": "4 Ta at 2.73 Å, 4 Hf at 2.78 Å, 1 Mn at 3.03 Å and 4 Ru at 3.13 Å"}, "lowest_mixture_of_other_formulas": [{"formula": "HfRu", "space_group": "Pm-3m", "share_of_atoms": 0.5, "formation_energy_eV_per_atom": -0.864, "structure_is_from": "the Materials Project"}, {"formula": "TaMn", "space_group": "Pm-3m", "share_of_atoms": 0.5, "formation_energy_eV_per_atom": -0.131, "structure_is_by_analogy": true}], "energy_above_that_mixture_meV_per_atom": 91}, "structure": {"cell": {"a": 3.135, "c": 6.318}, "sites": [["Hf", "1a", 0, 0, 0], ["Ta", "1a", 0, 0, 0.4826], ["Mn", "1b", 0.5, 0.5, 0.2547], ["Ru", "1b", 0.5, 0.5, 0.7342]], "relaxed_in": "r²SCAN", "before_relaxation": {"source": "a calculated one from the Alexandria database", "space_group": "P4mm", "cell": {"a": 3.15, "c": 6.348}, "sites": [["Hf", "1a", 0, 0, 0], ["Ta", "1a", 0, 0, 0.4822], ["Mn", "1b", 0.5, 0.5, 0.2539], ["Ru", "1b", 0.5, 0.5, 0.7355]]}}, "notes_on_the_results": {"notes": ["The formation energy is relative to hcp Hf, bcc Ta, antiferromagnetic δ-Mn (lower in r²SCAN than its usual form) and hcp Ru.", "No lower state came from starting with parallel or opposed spins.", "Its electrons could fill whole bands, but these overlap the next by at least 1.26 eV."]}, "run_times": {"relaxation_and_ground_state": ["The learned potential PET-OMat, first guess at the structure, which DFT may not use (4 atoms): 8 s on 4 vCPUs (Intel Xeon).", "Our DFT code, r²SCAN single point, 12 runs: from 4 s (4 atoms, 512 k-points, light settings) to 66 s (8 atoms, 256 k-points, spin-polarised, light settings) on 4 vCPUs, summing to 4.9 min.", "Our DFT code, r²SCAN single point (16 atoms, 128 k-points, spin-polarised, light settings): 57 s on 16 vCPUs (Intel Xeon).", "Our DFT code, r²SCAN relaxation, 3 runs (4 atoms): from 13 s (576 k-points, 6 steps) to 51 s (512 k-points, spin-polarised, 9 steps) on 4 vCPUs, summing to 90 s.", "Our DFT code, r²SCAN relaxation (4 atoms, 3,388 k-points, 5 steps): 19 s on 16 vCPUs (Intel Xeon).", "Our DFT code, r²SCAN single point, 3 runs (4 atoms, spin-polarised, light settings): from 35 s (512 k-points) to 43 s (432 k-points) on 4 vCPUs (Intel Xeon), summing to 1.9 min.", "Our DFT code, r²SCAN single point with band energies (4 atoms, 810 k-points, bands at 306 k-points): 24 s on 4 vCPUs (Intel Xeon).", "Our DFT code, r²SCAN single point with density of states (4 atoms, 2,250 k-points): 16 s on 4 vCPUs (Intel Xeon).", "Our DFT code, r²SCAN+SOC single point with density of states (4 atoms, 2,250 k-points): 18 s on 16 vCPUs (AMD EPYC).", "Together these used 62 vCPU-minutes."]}}